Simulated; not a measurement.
{"formula": "BaRu2O8", "space_group": "C2/m", "property": "relaxed structure and formation energy", "method": {"name": "r²SCAN", "program": "dft", "known_error": "On oxides and halides in our tests, it missed measured formation enthalpies by 0.07 eV per atom and volumes by 1% on average."}, "notes": ["A learned potential took the relaxation's first steps, and DFT finished it. No distortion of lower symmetry was looked for, except any that an order of spins or orbitals brings, so the crystal may be unstable against one.", "The hull is built from a list of measured and predicted phases of these elements, in the same method. Most of those were relaxed by a learned potential and then loosely by DFT, which in a few left the potential's cell as it was.", "In our tests the cohesive energies of 22 transition metals missed by 0.4 eV per atom on average, and a compound carries its elements' errors in proportion.", "The states at the Fermi level are averaged over about 0.1 eV.", "A label such as O1 counts that element's sites, in the structure's order.", "The formation energy is relative to bcc Ba, hcp Ru and O₂ molecules.", "Our list of phases has no other structure of this formula, so none was compared.", "Without a U, r²SCAN can turn an insulating oxide or halide with moments into a metal.", "The calculation leaves out spin–orbit coupling, which is strong on Ru, and can change or remove the moments, and with them the order and any gap.", "r²SCAN can give a metal moments that are too large, or that the real one lacks, and can choose the wrong order."], "caution": "Some of these results are doubtful; see the notes after them.", "values": {"formation_energy_eV_per_atom": -1.268, "energy_above_hull_meV_per_atom": 100, "cohesive_energy_eV_per_atom": 4.66, "band_gap_eV": 0.0, "states_at_fermi_level_per_eV_per_atom": 0.57, "unenhanced_sommerfeld_coefficient_mJ_per_K2_per_mol_of_atoms": 1.35, "density_g_per_cm3": 4.31, "volume_Å3_per_atom": 16.37, "magnetic_order": "ferromagnetic", "kind_of_order_is_decided_in_this_method": false, "net_moment_μB_per_formula_unit": 2.0, "dimensions_of_bonding": 3, "is_polar": false, "nearest_neighbours_Å": {"Ru–O": 1.72, "Ba–O": 2.74}, "neighbours": {"Ba": "10 O (2 at 2.74, 4 at 2.85 and 4 at 3.00 Å)", "Ru": "4 O (2 at 1.72 and 2 at 1.73 Å) [RuO₄ tetrahedron, angles 102 to 112°]", "O1": "1 Ru at 1.73 Å and 1 Ba at 2.74 Å", "O2": "1 Ru at 1.73 Å and 2 Ba at 3.00 Å", "O3": "1 Ru at 1.72 Å and 1 Ba at 2.85 Å"}, "shortest_distances_of_other_pairs_Å": {"Ba–Ru": 3.6}, "lowest_mixture_of_other_formulas": [{"formula": "BaRu2O6", "space_group": "P-31m", "share_of_atoms": 0.818, "formation_energy_eV_per_atom": -1.666, "structure_is_by_analogy": true}, {"formula": "O2", "space_group": "C2/m", "share_of_atoms": 0.182, "formation_energy_eV_per_atom": -0.028, "structure_is_from": "the Materials Project"}], "energy_above_that_mixture_meV_per_atom": 100}, "structure": {"cell": {"a": 10.804, "b": 5.318, "c": 6.738, "beta": 111.57}, "sites": [["Ba", "2a", 0, 0, 0], ["Ru", "4i", 0.2116, 0, 0.694], ["O", "4i", 0.1668, 0, 0.4192], ["O", "4i", 0.3829, 0, 0.8185], ["O", "8j", 0.1443, 0.2507, 0.7803]], "relaxed_in": "r²SCAN", "before_relaxation": {"source": "a calculated one from the Alexandria database", "space_group": "C2/m", "cell": {"a": 11.191, "b": 5.488, "c": 6.857, "beta": 111.91}, "sites": [["Ba", "2a", 0, 0, 0], ["Ru", "4i", 0.2071, 0, 0.6949], ["O", "4i", 0.1577, 0, 0.4195], ["O", "4i", 0.3755, 0, 0.8196], ["O", "8j", 0.1421, 0.2478, 0.7823]]}}, "notes_on_the_results": {"notes": ["The relaxed crystal is itself among the listed phases, one from Alexandria.", "The magnetic order is undecided, since the lowest states are too close to rank with confidence."]}, "run_times": {"relaxation_and_ground_state": ["The learned potential PET-MAD, first guess at the structure, which DFT may not use (11 atoms): 13 s on 4 vCPUs (Intel Xeon).", "r²SCAN single point, 2 runs (11 atoms): 16 s (60 k-points, spin-polarised) and 19 s (180 k-points, light settings) on 4 vCPUs.", "r²SCAN single point, 20 runs (spin-polarised): from 8 s (11 atoms, 240 k-points, light settings) to 85 s (22 atoms, 270 k-points) on 16 vCPUs, summing to 8.4 min.", "r²SCAN relaxation, 2 runs (spin-polarised): 1.8 min (11 atoms, 245 k-points, 8 steps) and 4.4 min (22 atoms, 120 k-points, 9 steps) on 16 vCPUs.", "r²SCAN single point with band energies, 3 runs (11 atoms, 540 k-points, spin-polarised): from 42 s (bands at 15 k-points) to 62 s (bands at 346 k-points) on 16 vCPUs (Intel Xeon), summing to 2.5 min.", "Together these used 4.6 vCPU-hours."]}}